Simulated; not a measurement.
{"formula": "Rb4KReO6", "space_group": "C2/m", "property": "effective masses", "method": {"name": "r²SCAN without spin–orbit coupling or phonons, as the bare bands' conductivity masses, averaged over each edge's carriers at 300 K", "program": "The DFT code and BoltzTraP2 26.3.1", "known_error": "We have no test on bands as narrow as its holes', whose masses depend strongly on the functional, and whose real carriers often hop as small polarons, while in our tests the electrons' masses of 12 semiconductors were 8% off HSE06's."}, "notes": ["A carrier's mass is the harmonic mean over directions.", "The distance to the next band is the least at one k-point, among the states within 0.1 eV of the edge.", "Spin–orbit coupling on its heavy atoms can change the masses markedly.", "Coordinates of k are in the reciprocal axes of the conventional cell.", "The remaining notes are on the crystal's structure and ground state.", "The gap in r²SCAN is typically 20 to 30% too narrow, by our tests."], "structure": {"cell": {"a": 6.609, "b": 11.369, "c": 6.394, "beta": 112.99}, "sites": [["Rb", "4g", 0, 0.3304, 0], ["Rb", "4h", 0, 0.1664, 0.5], ["K", "2a", 0, 0, 0], ["Re", "2d", 0, 0.5, 0.5], ["O", "4i", 0.3308, 0, 0.6796], ["O", "8j", 0.186, 0.3821, 0.691]], "relaxed_in": "r²SCAN", "starting_structure": "a calculated one from the Open Quantum Materials Database"}, "values": {"electron_mass_mₑ": 1.6, "electron_masses_by_direction_mₑ": {"at 2° from [101]": 1.2, "along b": 1.5, "along [10−1]": 2.5}, "electron_density_of_states_mass_mₑ": 1.6, "effective_density_of_conduction_states_at_300_K_per_cm3": 5.2e+19, "conduction_bottom_at": "zone-boundary point k = (0, 1, 0)", "distance_to_the_next_conduction_band_eV": 0.17, "hole_mass_mₑ": 9.3, "hole_masses_by_direction_mₑ": {"at 5° from [10−1]": 6.3, "at 7° from [101]": 11, "along b": 14}, "hole_density_of_states_mass_mₑ": 17, "effective_density_of_valence_states_at_300_K_per_cm3": 1.7e+21, "valence_top_at": "near k = (0.15, 0, 0.27)", "distance_to_the_next_valence_band_eV": 0.0}, "ground_state": {"method": "r²SCAN", "program": "dft", "energy_above_hull_meV_per_atom": 3, "magnetic_order": "none"}, "run_times": {"this_property": ["r²SCAN single point with band energies, 5 runs (12 atoms, 40 k-points): from 10 s (bands at 88 k-points) to 40 s (bands at 320 k-points) on 16 vCPUs (Intel Xeon), summing to 2.1 min.", "r²SCAN single point with band energies (12 atoms, 40 k-points, bands at 1 k-point): 9 s on 4 vCPUs (Intel Xeon).", "BoltzTraP2, band interpolation and Boltzmann transport (12 atoms, 7 bands, 471 irreducible k-points): 9 s on 4 vCPUs (Intel Xeon).", "Together these used 35 vCPU-minutes."]}}